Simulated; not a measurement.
{"formula": "CaZr4N6", "space_group": "Cmcm", "property": "relaxed structure and formation energy", "method": {"name": "r²SCAN", "program": "dft", "known_error": "On compounds other than oxides and halides in our tests, it missed measured formation enthalpies by 0.06 eV per atom and volumes by 1.6% on average. Its competing phases and elements may have used any of our builds. Put on one zero, their energies agreed within 0.13 meV per atom in nine of ten, but about one magnetic run in fifty ended in another state."}, "notes": ["A learned potential took the relaxation's first steps, and DFT finished it. No distortion of lower symmetry was looked for, except any that an order of spins or orbitals brings, so the crystal may be unstable against one.", "The hull is built from a list of measured and predicted phases of these elements, in the same method. Most of those were relaxed by a learned potential and then loosely by DFT, which in a few left the potential's cell as it was.", "In our tests the cohesive energies of 22 transition metals missed by 0.4 eV per atom on average, and a compound carries its elements' errors in proportion.", "A label such as Zr1 counts that element's sites, in the structure's order.", "The formation energy is relative to fcc Ca, ω-Zr (lower in r²SCAN than its usual form) and N₂ molecules.", "Our list of phases has no other structure of this formula, so none was compared."], "values": {"formation_energy_eV_per_atom": -1.795, "energy_above_hull_meV_per_atom": 0, "cohesive_energy_eV_per_atom": 6.67, "band_gap_eV": 1.02, "gap_is_direct": false, "least_direct_gap_eV": 1.05, "density_g_per_cm3": 5.67, "volume_Å3_per_atom": 13.02, "magnetic_order": "none", "dimensions_of_bonding": 3, "is_polar": false, "nearest_neighbours_Å": {"Zr–N": 2.02, "Ca–N": 2.35}, "neighbours": {"Ca": "8 N (2 at 2.35, 4 at 2.63 and 2 at 3.07 Å) [1 more N at 3.64 Å]", "Zr1": "6 N at 2.02 to 2.59 Å, 8 Zr at 3.22 to 3.62 Å and 3 Ca (1 at 3.29 and 2 at 3.56 Å) [ZrN₆ octahedron, uneven bonds, angles 80 to 101°]", "Zr2": "6 N at 2.09 to 2.39 Å and 10 Zr at 3.22 to 3.55 Å [ZrN₆ octahedron, uneven bonds, angles 85 to 99°]", "N1": "6 Zr (4 at 2.29 and 2 at 2.59 Å)", "N2": "2 Zr at 2.02 Å (127° apart) and 2 Ca at 2.35 Å", "N3": "5 Zr (2 at 2.21, 2 at 2.37 and 1 at 2.39 Å) and 1 Ca at 3.07 Å", "N4": "3 Zr (1 at 2.09 and 2 at 2.14 Å) and 2 Ca at 2.63 Å"}, "shortest_distances_of_other_pairs_Å": {"Ca–Ca": 3.22}, "lowest_mixture_of_other_formulas": [{"formula": "Zr3N4", "space_group": "Pnma", "share_of_atoms": 0.636, "formation_energy_eV_per_atom": -1.806, "structure_is_from": "the Materials Project"}, {"formula": "CaZrN2", "space_group": "R-3m", "share_of_atoms": 0.364, "formation_energy_eV_per_atom": -1.767, "structure_is_from": "the Materials Project"}], "energy_above_that_mixture_meV_per_atom": -3}, "structure": {"cell": {"a": 3.218, "b": 10.722, "c": 16.601}, "sites": [["Ca", "4c", 0, 0.154, 0.25], ["Zr", "8f", 0, 0.1022, 0.6411], ["Zr", "8f", 0, 0.3679, 0.5486], ["N", "4a", 0, 0, 0], ["N", "4c", 0, 0.8141, 0.25], ["N", "8f", 0, 0.2657, 0.0795], ["N", "8f", 0, 0.4726, 0.6546]], "relaxed_in": "r²SCAN", "before_relaxation": {"source": "a calculated one from the Alexandria database", "space_group": "Cmcm", "cell": {"a": 3.239, "b": 10.79, "c": 16.738}, "sites": [["Ca", "4c", 0, 0.1543, 0.25], ["Zr", "8f", 0, 0.1027, 0.6409], ["Zr", "8f", 0, 0.3681, 0.5486], ["N", "4a", 0, 0, 0], ["N", "4c", 0, 0.8134, 0.25], ["N", "8f", 0, 0.2655, 0.0798], ["N", "8f", 0, 0.4725, 0.6551]]}}, "notes_on_the_results": {"notes": ["Through its 8 N, Ca shares faces with 2 Ca, edges with 10 Zr, and corners with 6 Zr. Through its 6 N, Zr1 shares edges with 3 Ca and 7 Zr, and corners with 2 Ca and 4 Zr (Zr–N–Zr 127 to 180°). Through its 6 N, Zr2 shares edges with 2 Ca and 10 Zr, and corners with 1 Ca and 4 Zr (Zr–N–Zr 168 to 180°).", "The relaxed crystal is itself among the listed phases, one from Alexandria.", "No moments survive from a start with parallel spins.", "The band gap is indirect, from a point near k = (0.17, 0, 0.01) to the zone-boundary point k = (0, 1, 0). The least direct gap lies at the zone-boundary point k = (0, 1, 0). Here k is in the reciprocal axes of the conventional cell.", "At its size, the gap in r²SCAN is typically 20 to 40% too narrow, by our tests, and can be under half the real one."]}, "run_times": {"relaxation_and_ground_state": ["The learned potential PET-MAD, first guess at the structure, which DFT may not use (22 atoms): 15 s on 4 vCPUs (AMD EPYC).", "r²SCAN single point (22 atoms, 40 k-points, spin-polarised): 27 s on 4 vCPUs (AMD EPYC).", "r²SCAN single point (22 atoms, 160 k-points): 11 s on 16 vCPUs (AMD EPYC).", "r²SCAN relaxation (22 atoms, 96 k-points, 6 steps): 16 s on 16 vCPUs (AMD EPYC).", "r²SCAN single point with band energies (22 atoms, 40 k-points, bands at 63 k-points): 13 s on 16 vCPUs (AMD EPYC).", "r²SCAN single point with band energies, 3 runs (22 atoms, 40 k-points): from 17 s (bands at 15 k-points) to 27 s (bands at 19 k-points) on 4 vCPUs (AMD EPYC), summing to 63 s.", "Together these used 18 vCPU-minutes."]}}